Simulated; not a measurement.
{"formula": "CuSn", "space_group": "P6_3/mmc", "property": "surface energy and work function", "of": {"face": "(1 0 -1 1)", "termination": "half a plane of Cu, with Sn at 1.21 Å beneath it as cut"}, "method": {"name": "r²SCAN on a slab", "program": "dft", "known_error": "In our r²SCAN tests, work functions were 0.2 eV too low on average and up to 0.7 (37 faces of 16 crystals), and five elements' mean surface energies within 21% of measurement; compounds' are untested."}, "notes": ["The surface stress is rough: in our test on one face of a metal, it went from 0.8 to 1.9 N/m with the mesh and the thickness.", "The cut leaves half of one plane on each side, and a face that ends in a whole plane can have very different values.", "The cut breaks 19.6 Cu–Sn (2.70 Å) and 3.9 Cu–Cu (2.51 Å) bonds per nm², for the two new faces together.", "The slab is bare and stoichiometric. A learned potential (PET-OMat) chose its cut and starting positions, from which r²SCAN relaxed it. A reconstruction may have been missed, and no other thickness was tried.", "The values leave out spin–orbit coupling.", "The remaining notes are on the crystal's structure and ground state.", "r²SCAN puts grey tin, the reference for Sn, about 0.1 eV per atom too far below white tin, the metal (against the real difference in Mehl et al., arXiv:2010.07168). So a metal's formation energy can be about 0.1 eV too high for each Sn atom, as our fit to measured intermetallics also finds, with a wide scatter. That changes its energy above the hull only where elemental Sn is a competing phase."], "structure": {"cell": {"a": 4.135, "c": 5.021}, "sites": [["Cu", "2a", 0, 0, 0], ["Sn", "2c", "1/3", "2/3", 0.25]], "relaxed_in": "r²SCAN", "starting_structure": "a calculated one from the Materials Project", "slab": {"atoms": 40, "thickness_A": 14.6, "surface_cell": {"a": 6.5, "b": 8.27, "gamma": 108.5}}}, "values": {"surface_energy_J_per_m2": 0.95, "work_function_eV": 4.37, "tensile_surface_stress_averaged_over_directions_N_per_m": 0.1, "outer_atoms_move_out_from_slab_middle_A": {"Cu": -0.54}}, "ground_state": {"method": "r²SCAN", "program": "dft", "energy_above_hull_meV_per_atom": 11, "magnetic_order": "none"}, "notes_on_the_results": {"notes": ["Another cut of this face gives 0.99 J/m², as the mean of its two sides."]}, "run_times": {"this_property": ["The learned potential PET-OMat, first guess at the structure, which DFT may not use (4 atoms): 10 s on 4 vCPUs (AMD EPYC).", "The learned potential PET-OMat, screening and relaxations of candidate slabs, 4 runs (at most 112 atoms): from 19 s (1 face) to 1.7 min (13 faces) on 16 vCPUs, summing to 2.8 min.", "r²SCAN relaxation in a fixed cell, 5 runs (cell with vacuum): from 44 s (12 atoms, 81 k-points, 5 steps) to 17 min (40 atoms, 30 k-points, 5 steps) on 16 vCPUs, summing to 27 min.", "r²SCAN single point, 6 runs: from 12 s (8 atoms, 1,456 k-points) to 3.5 min (20 atoms, 196 k-points, cell with vacuum) on 16 vCPUs, summing to 8.2 min.", "r²SCAN single point, 4 runs: from 5 s (4 atoms, 2,548 k-points) to 62 s (4 atoms, 4,508 k-points) on 4 vCPUs (AMD EPYC), summing to 2.1 min.", "Together these used 10 vCPU-hours.", "These runs were for 5 cuts of its faces together."]}}